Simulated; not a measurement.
{"formula": "C9H14BrN", "space_group": "P2_1", "property": "band gap", "method": {"name": "HSE06, without phonons or spin–orbit coupling, but for the values that name the coupling", "program": "dft", "known_error": "In our tests on crystals of molecules or rare-gas atoms, HSE06's gap was 2 to 4.6 eV narrower than our G₀W₀'s and 3.8 narrower than one measured band gap, though 0.3 above one edge of absorption."}, "notes": ["HSE06's band edges were sought on its k-mesh, at points where the ground state's bands lie at or near their edges, and where its own levels pointed to a narrower gap. So a place that symmetry doesn't fix is usually taken from those bands, and is only rough.", "Coordinates of k are in the reciprocal axes of the conventional cell."], "values": {"band_gap_eV": 5.1, "gap_type": "indirect", "valence_top_at": "near k = (0.5, 0.39, 0)", "conduction_bottom_at": "Γ", "least_direct_gap_eV": 5.22, "least_direct_gap_at": "zone-boundary point k = (0, 0, 0.5)", "band_gap_with_spin_orbit_eV": 5.1}, "structure": {"cell": {"a": 5.161, "b": 8.126, "c": 11.404, "beta": 95.23}, "sites": [["C", "2a", -0.0005, 0, 0.2576], ["C", "2a", 0.0155, 0.0856, 0.4714], ["C", "2a", 0.0956, 0.2907, 0.1897], ["C", "2a", 0.1233, -0.001, 0.3822], ["C", "2a", 0.133, 0.0824, 0.5861], ["C", "2a", 0.1509, 0.1086, 0.1782], ["C", "2a", 0.3519, 0.9095, 0.4098], ["C", "2a", 0.3608, 0.9934, 0.6129], ["C", "2a", 0.4695, 0.9066, 0.5243], ["H", "2a", -0.005, 0.8744, 0.2228], ["H", "2a", 0.0456, 0.1495, 0.6547], ["H", "2a", 0.1007, 0.5802, 0.9786], ["H", "2a", 0.1087, 0.817, 0.8383], ["H", "2a", 0.1624, 0.6551, 0.5486], ["H", "2a", 0.1378, 0.9339, 0.0453], ["H", "2a", 0.1307, 0.3277, 0.2816], ["H", "2a", 0.2022, 0.5426, 0.7454], ["H", "2a", 0.2119, 0.1196, -0.0003], ["H", "2a", 0.2207, 0.3647, 0.1381], ["H", "2a", 0.3588, 0.0838, 0.197], ["H", "2a", 0.3544, 0.3352, 0.4567], ["H", "2a", 0.4358, 0.8395, 0.3413], ["H", "2a", 0.4527, 0.9934, 0.7023], ["N", "2a", 0.0906, 0.0568, 0.0527], ["Br", "2a", 0.447, 0.7207, 0.0838]], "relaxed_in": "r²SCAN+rVV10", "starting_structure": "a measured one from the Crystallography Open Database"}, "ground_state": {"method": "r²SCAN+rVV10", "program": "dft", "energy_above_hull_meV_per_atom": 99, "band_gap_eV": 4.34, "magnetic_order": "none"}, "notes_on_the_results": {"notes": ["Spin–orbit coupling doesn't change the gap in r²SCAN on this structure, and so is taken not to change HSE06's.", "The remaining notes are on the crystal's structure and ground state.", "Its volume ends 5% smaller than in the measured structure from which it began. The calculation leaves out thermal and zero-point expansion."]}, "run_times": {"this_property": ["HSE06 single point with band energies (50 atoms, 18 k-points, bands at 8 k-points): 30 s on 16 vCPUs (AMD EPYC).", "r²SCAN single point, 2 runs (50 atoms): 7 s (24 k-points) and 17 s (105 k-points) on 16 vCPUs (AMD EPYC).", "r²SCAN single point with band energies, 3 runs (50 atoms, 24 k-points): from 12 s (bands at 23 k-points) to 27 s (bands at 61 k-points) on 16 vCPUs, summing to 57 s.", "r²SCAN+SOC single point with band energies (50 atoms, 24 k-points, with a search for the band edges over many further k-points): 2.0 min on 16 vCPUs (AMD EPYC).", "Together these used 62 vCPU-minutes.", "Of these, the runs added for a study of the band edges with spin–orbit coupling (methods run: r²SCAN, r²SCAN+SOC) used 54 vCPU-minutes.", "A calculation may also rest on runs that weren't added for it."]}}